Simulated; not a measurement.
{"material": "Im-3m Fe(110) on R3m NiS(11-20)", "family": "joints between two conductors", "design": {"substrate": "NiS", "film": "Fe", "fit": 1}, "method": "One abrupt interface between two stoichiometric slabs in vacuum, at 0 K, with the film strained to the substrate. Indices are on the axes of each space group's standard setting. Each crystal was relaxed beforehand in r²SCAN+rVV10 in VASP. The learned potential PET-MAD ranked its faces and endings, and with D3 chose the arrangement, and but for magnetic metals and some other magnets set the film's thinning and inner displacements and each slab's far face, which DFT holds as they are. r²SCAN+rVV10 in our DFT code (PAW, 480 eV, dipole correction) relaxed up to 6 Å on each side of the interface, and the same atoms of each slab alone, for up to three pairs of endings. The values are those of the pair with the highest work of separation less the cost of its two cuts, which is the potential's less what the bare slabs gain in DFT.", "check_against_measurements": {"summary": "The works were compared with published values for 30 pairs. The 6 pairs of solid elements, whose values rest on estimated surface energies, were 0.27 J/m² off (root mean square), but the 24 of a metal on a carbide, nitride or boride, mostly measured as liquid drops and then raised by 28% (the median by which the solid metals' calculated surface energies exceed their liquids' measured surface tensions), were 1.3 J/m² too high on average, and their differences hardly beat predicting none (1.15 against 1.26 J/m²). The work functions of 41 faces, nearly all of elements, were 0.31 eV off, and 0.11 eV too low on average. Works between other compounds, and the distance, are unchecked. About a fifth of the library was added after this comparison: most of its magnets, ordered alloys and semimetals, every crystal of over 24 atoms, and those with Pr, Nd or a noble gas.", "properties": {"work of separation": {"bar": "missed, with an error in a change of 1.18 J/m², against a bar of 0.45 and 1.44 for predicting no change", "least_change_taken_as_resolved": "1.45 J/m²"}, "contact potential": {"bar": "missed, with an error in a change of 0.41 eV, against a bar of 0.30 and 0.82 for predicting no change", "least_change_taken_as_resolved": "0.45 eV"}}}, "warnings": ["Nothing tests how far the two crystals would react in time, or whether this interface could be grown. Other faces, endings or oxygen contents can give very different values."], "caution": "Some of these results are doubtful; see the notes after them.", "substrate": {"formula": "NiS", "space_group": "R3m", "lattice_lengths_A": [9.471, 9.471, 3.118], "face": "(11-20)", "cells_in_the_ending": 1, "outer_planes_before_relaxing": "Ni, S at 0.3 Å, S at 1.9 Å, Ni at 2.2 Å", "on_the_relaxed_bare_face": "each element's outermost atom lies at a depth of 0.0 Å for S and 0.9 Å for Ni", "bare_work_function_eV": 5.66}, "film": {"formula": "Fe", "space_group": "Im-3m", "lattice_lengths_A": [2.855, 2.855, 2.855], "face": "(110)", "cells_in_the_ending": 1, "outer_planes_before_relaxing": "Fe, Fe at 2.0 Å", "note": "The lattice lengths are the unstrained crystal's, and the bare levels the strained film's.", "bare_work_function_eV": 5.05}, "fit": "6 cells of Fe(110) on 2 of NiS(11-20), with [001] along [1-10-1], in 34.1 Å² and 72 atoms; the film is strained by +1.9% and −3.3% in the plane and +0.7% along its normal", "values": {"work_of_separation_J_per_m2": 3.13, "shortest_distance_across_A": 2.25, "contact_potential_eV": -0.61}, "standard_errors": {}, "definitions": {"work_of_separation_J_per_m2": "The energy to part the interface into two relaxed slabs, with the film still strained.", "shortest_distance_across_A": "The shortest distance between an atom of the substrate and one of the film.", "contact_potential_eV": "The film's work function less the substrate's, on the bare faces that join."}, "search": ["the learned potential PET-MAD, with D3's dispersion, relaxed 30 placings of 3 pairs of endings, and has a work of separation of 3.96 J/m² for this one", "NiS ends, before relaxing and in one cell of its face, in Ni, S at 0.3 Å, S at 1.9 Å, Ni at 2.2 Å", "the potential has no spin, and was given Cr in place of Fe", "in the search, ferromagnetic Fe kept its bulk's structure throughout"], "other_endings": ["in the same DFT with NiS ending in NiS, Ni at 1.2 Å, S at 1.6 Å, which ranks 0.23 J/m² behind: contact potential −0.32 eV and work of separation 2.95 J/m², with a bare work function of 5.37 eV for NiS and Fe–S nearest across (its joined cell's furthest atom, of Ni, moved 0.84 Å)", "1 more pair of endings gave no result in DFT"], "bonding": "shortest distance across 2.25 Å (Fe–S, the film's atom first); contacts within 1.17 times their covalent radii and 0.7 Å of both atoms' shortest: Fe–S 17.6 per nm² at 2.25–2.42 Å, Fe–Ni 20.5 per nm² at 2.37–2.94 Å", "structure": {"cell_A": [[-1.039, 5.468, 0.0], [-6.235, 0.0, 0.0], [0.0, 0.0, 38.4]], "symbols": "Ni S Ni S S Ni Ni S Ni S S Ni Ni S Ni S S Ni Ni S Ni S S Ni Ni S Ni S S Ni Ni S Ni S S Ni Fe Fe Fe Fe Fe Fe Fe Fe Fe Fe Fe Fe Fe Fe Fe Fe Fe Fe Fe Fe Fe Fe Fe Fe Fe Fe Fe Fe Fe Fe Fe Fe Fe Fe Fe Fe", "substrate_atoms": 36, "positions_from_the_learned_potential_A": [[-2.58, 4.93, 7.45], [-6.18, 0.91, 6.69], [-1.42, 1.76, 8.08], [-4.16, 3.82, 8.4], [-1.55, 0.94, 10.09], [-1.07, 4.75, 10.42], [-3.12, 1.44, 11.66], [-2.67, 3.63, 11.66], [-1.04, 4.75, 12.9], [-1.63, 0.92, 13.25], [-3.71, 3.64, 14.79], [-2.1, 2.02, 15.16], [-2.06, 4.18, 16.38], [-0.63, 0.91, 16.42], [-2.1, 2.03, 17.68], [-3.63, 3.66, 17.91], [-1.78, 0.87, 19.72], [-7.02, 5.17, 19.59], [-5.7, 4.93, 7.45], [-3.06, 0.91, 6.69], [-4.54, 1.76, 8.08], [-1.04, 3.82, 8.4], [-4.67, 0.94, 10.09], [-4.19, 4.75, 10.42], [-6.24, 1.44, 11.66], [-5.79, 3.63, 11.66], [-4.16, 4.75, 12.9], [-4.75, 0.92, 13.25], [-6.83, 3.64, 14.8], [-5.21, 2.01, 15.17], [-5.18, 4.18, 16.37], [-3.74, 0.9, 16.46], [-5.24, 2.06, 17.67], [-6.78, 3.73, 18.03], [-4.89, 1.61, 19.83], [-4.35, 4.69, 19.62], [-2.11, 0.74, 31.71], [-2.89, 4.84, 29.68], [-2.11, 0.74, 27.64], [-2.89, 4.84, 25.61], [-2.11, 0.74, 23.57], [-2.89, 4.84, 21.54], [-4.36, 1.65, 31.71], [-4.1, 0.28, 29.68], [-4.36, 1.65, 27.64], [-4.1, 0.28, 25.61], [-4.36, 1.65, 23.57], [-4.1, 0.28, 21.54], [-2.63, 3.47, 31.71], [-2.37, 2.11, 29.68], [-2.63, 3.47, 27.64], [-2.37, 2.11, 25.61], [-2.63, 3.47, 23.57], [-2.37, 2.11, 21.54], [-6.61, 2.56, 31.71], [-6.35, 1.19, 29.68], [-6.61, 2.56, 27.64], [-6.35, 1.19, 25.61], [-6.61, 2.56, 23.57], [-6.35, 1.19, 21.54], [-4.88, 4.38, 31.71], [-4.62, 3.02, 29.68], [-4.88, 4.38, 27.64], [-4.62, 3.02, 25.61], [-4.88, 4.38, 23.57], [-4.62, 3.02, 21.54], [-7.13, 5.3, 31.71], [-6.87, 3.93, 29.68], [-7.13, 5.3, 27.64], [-6.87, 3.93, 25.61], [-7.13, 5.3, 23.57], [-6.87, 3.93, 21.54]], "relaxed_positions_A": [[-2.58, 4.93, 7.45], [-6.18, 0.91, 6.69], [-1.42, 1.76, 8.08], [-4.16, 3.82, 8.4], [-1.55, 0.94, 10.09], [-1.07, 4.75, 10.42], [-3.12, 1.44, 11.66], [-2.67, 3.63, 11.66], [-1.04, 4.75, 12.9], [-1.63, 0.92, 13.25], [-3.69, 3.64, 14.78], [-2.07, 2.02, 15.16], [-2.04, 4.18, 16.39], [-0.59, 0.91, 16.43], [-2.07, 2.04, 17.68], [-3.63, 3.7, 17.95], [-1.64, 0.83, 19.64], [-6.97, 5.16, 19.56], [-5.7, 4.93, 7.45], [-3.06, 0.91, 6.69], [-4.54, 1.76, 8.08], [-1.04, 3.82, 8.4], [-4.67, 0.94, 10.09], [-4.19, 4.75, 10.42], [-6.24, 1.44, 11.66], [-5.79, 3.63, 11.66], [-4.16, 4.75, 12.9], [-4.75, 0.92, 13.25], [-6.81, 3.66, 14.8], [-5.19, 2.01, 15.16], [-5.16, 4.18, 16.36], [-3.7, 0.91, 16.43], [-5.18, 2.06, 17.64], [-6.74, 3.7, 18.02], [-4.74, 1.53, 19.85], [-4.46, 5.07, 19.44], [-2.16, 0.74, 31.71], [-2.94, 4.84, 29.68], [-2.16, 0.74, 27.64], [-2.94, 4.84, 25.59], [-2.17, 0.74, 23.55], [-2.92, 4.81, 21.49], [-4.42, 1.65, 31.71], [-4.16, 0.28, 29.68], [-4.42, 1.65, 27.64], [-4.16, 0.28, 25.6], [-4.42, 1.66, 23.58], [-4.18, 0.24, 21.65], [-2.68, 3.47, 31.71], [-2.42, 2.1, 29.68], [-2.68, 3.47, 27.64], [-2.43, 2.1, 25.59], [-2.68, 3.46, 23.52], [-2.43, 2.13, 21.44], [-6.67, 2.56, 31.71], [-6.41, 1.19, 29.68], [-6.67, 2.56, 27.64], [-6.41, 1.19, 25.61], [-6.67, 2.56, 23.59], [-6.43, 1.22, 21.54], [-4.94, 4.38, 31.71], [-4.68, 3.01, 29.68], [-4.94, 4.38, 27.64], [-4.67, 3.01, 25.61], [-4.93, 4.36, 23.58], [-4.69, 3.08, 21.48], [-7.19, 5.29, 31.71], [-6.93, 3.93, 29.68], [-7.19, 5.29, 27.64], [-6.93, 3.92, 25.61], [-7.2, 5.3, 23.59], [-6.91, 3.9, 21.57]], "largest_force_eV_per_A": 0.176}, "notes_on_the_results": {"warnings": ["Alone, the slab of NiS has rearranged, moving an atom of Ni by 1.6 Å. Its bare levels are that slab's, and the work is measured against it."]}, "run_times": ["structure search with the learned potential PET-MAD and D3 (72 atoms): 165 s on 16 vCPUs (AMD EPYC).", "r²SCAN+rVV10 relaxation of a slab in our DFT code, 2 runs (72 atoms): 3,037 to 4,827 s each on 16 vCPUs (AMD EPYC).", "r²SCAN+rVV10 single point of a slab in our DFT code, 6 runs (36 to 72 atoms): 26 to 2,725 s each on 16 vCPUs (AMD EPYC, Intel Xeon).", "r²SCAN+rVV10 relaxation of a slab in our DFT code, 7 runs (36 to 72 atoms): 49 to 4,118 s each on 16 vCPUs (AMD EPYC, Intel Xeon).", "a step, with no result: 11,278 s on 60 vCPUs (Intel Xeon).", "r²SCAN+rVV10 single point of a slab in our DFT code, with no result as it passed its time limit: 24,004 s on 16 vCPUs (AMD EPYC)."]}